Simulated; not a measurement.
{"formula": "PS2", "space_group": "C2", "property": "lattice thermal conductivity", "of": {"temperature_K": 600}, "method": {"name": "the phonons' Boltzmann equation by relaxation times, with three-phonon and isotope scattering, and wave-like tunnelling between branches, on forces from r²SCAN+rVV10", "program": "The DFT code and phono3py 4.13, with our own scripts for the force constants", "known_error": "In our tests near 300 K, some in PBEsol, crystals that were too anharmonic for this method or had imaginary modes came out at 0.3 to 4 times the measured value."}, "notes": ["An element's sites are numbered in the order in which the structure lists them.", "Wavevectors q are in the reciprocal axes of the conventional cell.", "The remaining notes are on the crystal's structure and ground state.", "The gap in r²SCAN+rVV10 is typically 20 to 30% too narrow, by our tests."], "caution": "Some of these results are doubtful; see the notes after them.", "values": {}, "structure": {"cell": {"a": 13.718, "b": 4.229, "c": 11.312, "beta": 122.64}, "sites": [["P", "4c", 0.1393, 0, 0.4524], ["P", "4c", 0.1833, 0.8452, 0.0498], ["S", "4c", 0.0302, 0.1299, 0.9337], ["S", "4c", 0.089, 0.2831, 0.5682], ["S", "4c", 0.1748, 0.6759, 0.8668], ["S", "4c", 0.2047, 0.3332, 0.3662]], "relaxed_in": "r²SCAN+rVV10", "starting_structure": "a calculated one from the Alexandria database"}, "ground_state": {"method": "r²SCAN+rVV10", "program": "dft", "energy_above_hull_meV_per_atom": 98, "magnetic_order": "none"}, "notes_on_the_results": {"notes": ["The conductivity isn't settled, since the fitted force constants give imaginary phonons, among them a long sound wave of 7i cm⁻¹ at q = (0, 1/15, 0) (in the Brillouin zone of C2), with 68% of its kinetic energy on S (19% on S3 and 17% on S1) and 32% on P (18% on P2 and 14% on P1), which may be the fit's error or a real instability.", "With the imaginary modes simply left out, phono3py gives 0.72 W/(m K) at 600 K, as a mean over directions, with principal values from 0.23 to 1.1. That is by relaxation times and tunnelling, and without four-phonon scattering. It may be far off, and counts as no value. In our test in DFT, five real crystals with modes of up to 110i cm⁻¹ came out at 0.3 to 1.9 times their measured conductivities.", "In its harmonic spectrum, by frozen waves, a mode at Γ or on the zone's boundary is too soft, beside the calculation's noise, to be sure of its frequency or that it's real."]}, "run_times": {"this_property": ["Drawing of randomly displaced supercells: 2 s on 4 vCPUs (AMD EPYC).", "r²SCAN+rVV10 single point, 146 runs: from 4 s (60 atoms, 6 k-points) to 30 s (60 atoms, 24 k-points) on 16 vCPUs, summing to 33 min.", "r²SCAN DFPT permittivity and Born charges with their ground state (12 atoms, 81 k-points, further k-points of its own for the field's response): 38 s on 16 vCPUs (Intel Xeon).", "phono3py, harmonic phonons, after a fit of force constants to given forces (12 atoms, 750 q-points): 3.2 min on 16 vCPUs (AMD EPYC).", "phono3py, phonon Boltzmann transport by relaxation times with three-phonon scattering, after a fit of force constants to given forces (12 atoms, 750 q-points): 6.5 min on 16 vCPUs (AMD EPYC).", "Together these used 12 vCPU-hours."]}}